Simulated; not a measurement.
{"material": "amorphous Hf₂Nd₂O₇ on Si", "family": "amorphous insulators on silicon, germanium and other cubic channels", "design": {"channel": "Si", "host": "Hf", "guest": "Nd", "share": 0.5, "nitrogen": 0}, "what": "band alignment of amorphous Hf₂Nd₂O₇ and Si(001), as the mean of 10 stacks", "method": "A stack is periodic, with two abrupt interfaces on Si(001), and has no native oxide, interlayer, hydrogen or fixed charge. The insulator has just enough extra anions to take the electrons of the faces' cut bonds. The insulator was melted and quenched between the faces by the learned potential PET-MAD, with every mass set to 25 u, under restraints that keep the channel whole, its back bonds free of anions, the anions apart and the film unpolarised. Then r²SCAN relaxed it for up to about eight steps at one k-point, with the channel's inner planes held, and lined up the two sides by the potentials at their atoms. The insulator's edges are medians over 6 cells of the glass alone, which PET-MAD quenched and r²SCAN relaxed. They are from PBE0 with 1/ε∞ of exact exchange, in one snapshot of PET-MAD's zero-point and 300 K vibrations. The channel's edges are HSE06's at r²SCAN's lattice, with the valence edge raised as spin–orbit coupling raises r²SCAN's. The code is our DFT code, but for the channel's lattice and spin–orbit shift and the glass's ε∞, which are VASP's. The optical permittivity is from r²SCAN in VASP.", "check_against_measurements": {"summary": "This method failed its check, against internal photoemission from one group on 12 channels and photoemission from seven groups on silicon. Between channels, a change in the insulator's conduction edge over the channel's valence edge was 0.68 eV off (root mean square), where 0.5 was allowed and predicting no change gives 0.70. A change of insulator was 0.69 eV off for electrons, against 0.64, and 0.87 for holes, against 0.92. Without silica, both were about twice as far off as predicting no change. Against internal photoemission, the conduction edges of insulators other than silica lay 0.5 eV too low on silicon, on average, and 0.5 eV too high on germanium. Barriers for holes were 0.7 eV too high on average, and Al₂O₃'s and HfO₂'s on silicon 0.9 to 2.3 eV too high. Nine of the alloy channels weren't compared, SiGe among them. The channel's gap, which the barrier for electrons subtracts, is unchecked, as are the density, the permittivity and the bonds.", "properties": {}}, "known_limit": "Where our DFT code holds a lanthanide's 4f shell in the core, it uses pslibrary's PAW files with an added f projector. That projector was set by agreement with VASP, so a repeat in VASP isn't wholly independent.", "caveats": ["The potential feels no long-range field, and it sets where the ions near the interface end up, and so the interface's dipole. Melting eight pairs again in r²SCAN moved their mean barriers by up to 0.7 eV, and the standard errors leave that out.", "A stack has a gap if r²SCAN gives it over 0.3 eV at its one k-point. The others are averaged in, and the mean is unsound if they are the majority.", "The learned potential treated Nd as La. DFT has Nd with its 4f shell in the core, so the edges leave out any 4f levels.", "By our own rule, a cell is partly crystallised if its cations' strongest Bragg peak is over half a perfect crystal's. Glassy ones have 0.15 to 0.4 of it, and some lie between.", "The hybrid's gaps of these glasses can miss those of real films by about 2 eV either way. Silica's is 9.9 eV against a measured 8.9 (Afanas'ev and Stesmans, 2000)."], "against_photoemission": "This very pair wasn't compared. In the check's Al₂Hf₂O₇ on Si, the insulator's conduction edge over the channel's valence edge is 0.76 eV below one group's measured value, and the barrier for holes is 1.77 eV above one group's measured value. In the check's HfO₂ on Si, the insulator's conduction edge over the channel's valence edge is 0.65 eV below the median of 3 series of measurements (whose values span 0.1 eV), and the barrier for holes is 1.12 eV above the median of 6 series of measurements (whose values span 0.6 eV). In the check's Hf₀.₇Si₀.₃O₂ on Si, the insulator's conduction edge over the channel's valence edge is 0.37 eV below the median of 2 series of measurements (whose values span 0.5 eV), and the barrier for holes is 1.20 eV above the median of 2 series of measurements (whose values span 0.6 eV). In the check's Hf₀.₉Si₀.₁O₂ on Si, the insulator's conduction edge over the channel's valence edge is 0.25 eV below one group's measured value, and the barrier for holes is 0.63 eV above one group's measured value. This design may miss by another amount.", "percent_of_stacks_with_a_gap": 100.0, "channel_gap_ev": 1.117, "values": {"electron_barrier_ev": 1.567, "hole_barrier_ev": 2.965, "insulator_gap_ev": 5.649, "density_g_cm3": 7.869, "optical_permittivity": 4.094}, "standard_errors_of_sampling": {"electron_barrier_ev": 0.099, "hole_barrier_ev": 0.089, "insulator_gap_ev": 0.101, "density_g_cm3": 0.037, "optical_permittivity": 0.013}, "standard_deviation_between_stacks_ev": 0.241, "with_the_glass_edges_from": {"r2scan": {"electron_barrier_ev": 0.877, "hole_barrier_ev": 2.136}, "hse06": {"electron_barrier_ev": 1.214, "hole_barrier_ev": 2.812}, "dielectric_dependent_pbe0_at_rest": {"electron_barrier_ev": 1.548, "hole_barrier_ev": 3.172}}, "partly_crystallised_but_counted_with_the_rest": {"stacks": "0 of 10", "cells_of_the_glass": "1 of 6"}, "definitions": "The barrier for holes is the channel's valence edge less the insulator's, and that for electrons is the insulator's conduction edge less the channel's. By our own rule, the glass's valence edge passes over one filled level for every 20 anions, which in oxides usually puts it 0.2 to 0.7 eV under the highest, and with nitrogen can put it further. Its conduction edge passes over up to as many empty levels that are spread over fewer than ten atoms.", "run_times": ["r²SCAN and HSE06 on the channel's crystal in our DFT code (8 atoms): 26 s on 16 vCPUs (Intel Xeon).", "melt, quench and vibrations of the glass with PET-MAD, 6 runs (99 atoms): 936 to 2,551 s each on 4 vCPUs (AMD EPYC, Intel Xeon).", "r²SCAN relaxation of the glass in our DFT code, 6 runs (99 atoms): 188 to 785 s each on 16 vCPUs (AMD EPYC, Intel Xeon).", "levels of the glass in our DFT code, once with HSE06 and twice with dielectric-dependent PBE0, 6 runs (99 atoms): 411 to 823 s each on 16 vCPUs (AMD EPYC, Intel Xeon).", "melt and quench of the insulator on the channel with PET-MAD, 10 runs (214 atoms): 956 to 1,427 s each on 16 vCPUs (AMD EPYC).", "r²SCAN relaxation of the stack in our DFT code, 10 runs (214 atoms): 167 to 447 s each on 16 vCPUs (AMD EPYC, Intel Xeon)."]}